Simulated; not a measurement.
{"formula": "Ni3RhSe8", "space_group": "P-3m1", "property": "relaxed structure and formation energy", "method": {"name": "r²SCAN+rVV10", "program": "dft", "known_error": "On layered crystals in our tests, it missed measured formation enthalpies by 0.08 eV per atom and volumes by 1.9% on average. Its competing phases and elements may have used any of our builds. Put on one zero, their energies agreed within 0.13 meV per atom in nine of ten, but about one magnetic run in fifty ended in another state."}, "notes": ["A learned potential took the relaxation's first steps, and DFT finished it. No distortion of lower symmetry was looked for, except any that an order of spins or orbitals brings, so the crystal may be unstable against one.", "The hull is built from a list of measured and predicted phases of these elements, in the same method. Most of those were relaxed by a learned potential and then loosely by DFT, which in a few left the potential's cell as it was.", "In our tests the cohesive energies of 22 transition metals missed by 0.4 eV per atom on average, and a compound carries its elements' errors in proportion.", "The states at the Fermi level are averaged over about 0.1 eV.", "A label such as Se1 counts that element's sites, in the structure's order.", "The formation energy is relative to ferromagnetic fcc Ni, fcc Rh and trigonal Se.", "Our list of phases has no other structure of this formula, so none was compared."], "structure": {"cell": {"a": 7.17, "c": 4.981}, "sites": [["Ni", "3e", 0.5, 0, 0], ["Rh", "1a", 0, 0, 0], ["Se", "2d", "1/3", "2/3", 0.2329], ["Se", "6i", 0.1704, 0.8296, 0.7496]], "relaxed_in": "r²SCAN+rVV10", "before_relaxation": {"source": "a calculated one from the Alexandria database", "space_group": "P-3m1", "cell": {"a": 7.281, "c": 4.95}, "sites": [["Ni", "3e", 0.5, 0, 0], ["Rh", "1a", 0, 0, 0], ["Se", "2d", "1/3", "2/3", 0.2328], ["Se", "6i", 0.1701, 0.8299, 0.7477]]}}, "values": {"formation_energy_eV_per_atom": -0.38, "energy_above_hull_meV_per_atom": 11, "cohesive_energy_eV_per_atom": 3.89, "band_gap_eV": 0.0, "states_at_fermi_level_per_eV_per_atom": 0.29, "unenhanced_sommerfeld_coefficient_mJ_per_K2_per_mol_of_atoms": 0.69, "density_g_per_cm3": 6.82, "volume_Å3_per_atom": 18.48, "magnetic_order": "none", "dimensions_of_bonding": 2, "is_polar": false, "nearest_neighbours_Å": {"Ni–Se": 2.37, "Rh–Se": 2.46}, "neighbours": {"Ni": "6 Se (2 at 2.37 and 4 at 2.40 Å) [NiSe₆ octahedron, angles 82 to 98°]", "Rh": "6 Se at 2.46 Å [RhSe₆ octahedron, angles 84 to 96°]", "Se1": "3 Ni at 2.37 Å", "Se2": "2 Ni at 2.40 Å and 1 Rh at 2.46 Å"}, "shortest_distances_of_other_pairs_Å": {"Ni–Ni": 3.58, "Ni–Rh": 3.58}, "lowest_mixture_of_other_formulas": [{"formula": "NiSe2", "space_group": "Pa-3", "share_of_atoms": 0.5, "formation_energy_eV_per_atom": -0.346, "structure_is_from": "the Materials Project"}, {"formula": "Rh3Se8", "space_group": "R-3", "share_of_atoms": 0.306, "formation_energy_eV_per_atom": -0.474, "structure_is_from": "the Materials Project"}, {"formula": "Ni3Se4", "space_group": "Fd-3m", "share_of_atoms": 0.194, "formation_energy_eV_per_atom": -0.378, "structure_is_from": "the Materials Project"}], "energy_above_that_mixture_meV_per_atom": 11}, "notes_on_the_results": {"notes": ["Through its 6 Se, Ni shares edges with 4 Ni and 2 Rh. Through its 6 Se, Rh shares edges with 6 Ni.", "The strongest bonds, judged by their lengths, form layers, and the shortest contact between those is Se–Se at 3.27 Å.", "No lower state came from starting with parallel or opposed spins."]}, "run_times": {"relaxation_and_ground_state": ["The learned potential PET-OMat, first guess at the structure, which DFT may not use (12 atoms): 8 s on 4 vCPUs (AMD EPYC).", "r²SCAN+rVV10 single point, 5 runs (12 atoms): from 12 s (175 k-points, light settings) to 17 s (288 k-points, light settings) on 4 vCPUs, summing to 71 s.", "r²SCAN+rVV10 single point, 8 runs (spin-polarised, light settings): from 6 s (12 atoms, 175 k-points) to 70 s (24 atoms, 144 k-points) on 16 vCPUs (AMD EPYC), summing to 3.3 min.", "r²SCAN+rVV10 relaxation, 2 runs (12 atoms): 12 s (243 k-points, 6 steps) and 18 s (480 k-points, 5 steps) on 16 vCPUs (AMD EPYC).", "r²SCAN+rVV10 single point with band energies (12 atoms, 243 k-points, bands at 142 k-points): 13 s on 16 vCPUs (AMD EPYC).", "Together these used 70 vCPU-minutes."]}}